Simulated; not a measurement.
{"formula": "USeI", "space_group": "Pmmn", "property": "a calculation that gave no result", "of": {"calculation": "an absorption spectrum", "settings": {"gap": "HSE06", "wavelength": 589, "thickness": 500}}, "method": {"name": "an absorption spectrum, for the crystal as relaxed in r²SCAN+rVV10", "program": "dft"}, "notes": ["The remaining notes are on the crystal's structure and ground state.", "A partly filled 5f shell has several states in r²SCAN, and a calculation can end in one that is up to 0.1 eV per atom above the lowest, with another gap and another ranking of the magnetic orders.", "The ground state's moments on uranium are the spins alone, without the orbital moments that spin–orbit coupling brings. The real moments on uranium, and their order, may be quite different, or they may vanish.", "With moments on an open 5f shell, the gap in r²SCAN+rVV10 was typically one to two thirds of HSE06's in our tests, both without spin–orbit coupling, which may narrow them.", "r²SCAN+rVV10 can choose the wrong magnetic order, or give one to a crystal that really has none."], "structure": {"origin_choice": 2, "cell": {"a": 4.458, "b": 5.801, "c": 8.791}, "sites": [["U", "2a", 0.25, 0.25, 0.1352], ["Se", "2b", 0.25, 0.75, 0.0871], ["I", "2b", 0.25, 0.75, 0.6131]], "relaxed_in": "r²SCAN+rVV10", "starting_structure": "a calculated one from the Alexandria database"}, "ground_state": {"method": "r²SCAN+rVV10", "program": "dft", "energy_above_hull_meV_per_atom": 91, "magnetic_order": "antiferromagnetic"}, "notes_on_the_results": {"notes": ["The electrons settled in another state when the spectrum was calculated."]}, "run_times": {"this_calculation": ["r²SCAN+rVV10 relaxation, with its SCF unconverged (12 atoms, 192 k-points, spin-polarised): 6.2 min on 16 vCPUs (Intel Xeon).", "r²SCAN+rVV10 relaxation (12 atoms, 192 k-points, spin-polarised, 2 steps): 6.2 min on 32 vCPUs (AMD EPYC).", "r²SCAN+rVV10 single point with independent-particle optics, with its SCF unconverged, 4 runs (24 atoms, 96 k-points, spin-polarised): from 36 min (1 k-point for the optics, 138 empty bands) to 60 min (249 empty bands) on 16 vCPUs (Intel Xeon), summing to 3.1 h.", "r²SCAN+rVV10 single point with independent-particle optics (24 atoms, 96 k-points, 1 k-point for the optics, 138 empty bands, spin-polarised): 1.7 h on 32 vCPUs (Intel Xeon).", "Together these used 109 vCPU-hours."]}}